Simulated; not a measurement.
{"formula": "SrTiO3", "space_group": "I4/mcm", "property": "relaxed structure and formation energy", "method": {"name": "r²SCAN", "program": "dft", "known_error": "On oxides and halides in our tests, it missed measured formation enthalpies by 0.07 eV per atom and volumes by 1% on average. Its competing phases and elements may have used any of our builds. Put on one zero, their energies agreed within 0.13 meV per atom in nine of ten, but about one magnetic run in fifty ended in another state."}, "notes": ["The hull is built from a list of measured and predicted phases of these elements, in the same method. Most of those were relaxed by a learned potential and then loosely by DFT, which in a few left the potential's cell as it was.", "In our tests the cohesive energies of 22 transition metals missed by 0.4 eV per atom on average, and a compound carries its elements' errors in proportion.", "A label such as O1 counts that element's sites, in the structure's order.", "The formation energy is relative to fcc Sr (ferromagnetic in r²SCAN, unlike the real metal; the moments lower that metal by about 8 meV per Sr atom), ω-Ti (lower in r²SCAN than its usual form) and O₂ molecules.", "The gap in r²SCAN is typically 20 to 30% too narrow, by our tests."], "caution": "Some of these results are doubtful; see the notes after them.", "structure": {"cell": {"a": 5.518, "c": 7.827}, "sites": [["Sr", "4b", 0, 0.5, 0.25], ["Ti", "4c", 0, 0, 0], ["O", "4a", 0, 0, 0.25], ["O", "8h", 0.2333, 0.7333, 0]], "relaxed_in": "r²SCAN", "before_relaxation": {"source": "a calculated one from the Open Quantum Materials Database", "space_group": "Cmcm", "cell": {"a": 7.822, "b": 7.842, "c": 7.839}, "sites": [["Sr", "4c", 0, 0.0024, 0.25], ["Sr", "4c", 0, 0.5024, 0.25], ["Ti", "8d", 0.25, 0.25, 0], ["O", "8e", 0.2364, 0, 0], ["O", "8f", 0, 0.2635, 0.0185], ["O", "8g", 0.2315, 0.7495, 0.25]]}}, "values": {"formation_energy_eV_per_atom": -3.454, "energy_above_hull_meV_per_atom": 0, "cohesive_energy_eV_per_atom": 6.45, "band_gap_eV": 2.31, "gap_is_direct": true, "least_direct_gap_eV": 2.31, "density_g_per_cm3": 5.11, "volume_Å3_per_atom": 11.92, "magnetic_order": "none", "dimensions_of_bonding": 3, "is_polar": false, "nearest_neighbours_Å": {"Ti–O": 1.96, "Sr–O": 2.67}, "neighbours": {"Sr": "12 O (4 at 2.67, 4 at 2.76 and 4 at 2.86 Å) [SrO₁₂ cuboctahedron]", "Ti": "6 O at 1.96 Å [TiO₆ octahedron]", "O1": "2 Ti at 1.96 Å (180° apart) and 4 Sr at 2.76 Å", "O2": "2 Ti at 1.96 Å (172° apart) and 4 Sr (2 at 2.67 and 2 at 2.86 Å)"}, "shortest_distances_of_other_pairs_Å": {"Sr–Ti": 3.38, "Sr–Sr": 3.9, "Ti–Ti": 3.9}, "lowest_mixture_of_other_formulas": [{"formula": "Sr4Ti3O10", "space_group": "I4/mmm", "share_of_atoms": 0.68, "formation_energy_eV_per_atom": -3.413, "structure_is_from": "the Materials Project"}, {"formula": "SrTi2O5", "space_group": "C2", "share_of_atoms": 0.32, "formation_energy_eV_per_atom": -3.394, "structure_is_by_analogy": true}], "energy_above_that_mixture_meV_per_atom": -47}, "measured": ["Measured at an unlisted temperature, in space group Pm-3m: a = 3.905 Å (Longo et al., Physical Chemistry Chemical Physics, 2010; COD 7212245). The relaxed volume is 0.1% larger. The relaxed crystal is less symmetric than the measured one: its cell's shape differs by strains of up to 0.2%, and its atoms are displaced by up to 0.13 Å. The measured crystal has half as many atoms in its primitive cell.", "The measured enthalpy of formation is −3.463 eV per atom, at room temperature, for the crystal whose published structure has space group Pm-3m (quoted by Friedrich et al., arXiv:1811.08952, 2018).", "The measured band gap is 3.25 eV, at an unstated temperature, for the crystal whose published structure has space group Pm-3m (quoted by Ricca and Aschauer, arXiv:2202.01073, 2022).", "The measured least direct gap is 3.77 eV, at 300 K, by spectroscopic ellipsometry, on a single crystal, for the crystal whose published structure has space group Pm-3m (Rössle et al., arXiv:1309.1245, 2013).", "The measured zero-point shift of the gap is −336 meV, from extrapolating the gap's dependence on temperature, for the crystal whose published structure has space group Pm-3m (quoted by Miglio et al., arXiv:2011.12765, 2020).", "The measured positron lifetime in the perfect crystal is 149 ps, corrected for trapping at vacancies by a simple model, at room temperature, by positron annihilation lifetime spectroscopy, on a Nb-doped single crystal, for the crystal whose published structure has space group Pm-3m (Mackie et al., arXiv:0810.4264, 2008).", "The measured positron lifetime in a vacancy of Ti is about 181 ps, for a Ti vacancy, by the paper's assignment, by positron annihilation lifetime spectroscopy, on a single crystal, for the crystal whose published structure has space group Pm-3m (quoted by Keeble et al., arXiv:0906.5558, 2009).", "The measured bulk modulus is 177 GPa, by resonant ultrasound spectroscopy, on a single crystal, for the crystal whose published structure has space group Pm-3m (Theuss et al., arXiv:2303.03473, 2023).", "The measured isotropic shear modulus is 112.8 GPa, at room temperature, by pulse-echo ultrasonics, on a polycrystal, for the crystal whose published structure has space group Pm-3m (Carpenter et al., American Mineralogist, 2007).", "The measured isotropic Young's modulus is 285 GPa, at room temperature, for the crystal whose published structure has space group Pm-3m (quoted by Cordero et al., arXiv:2212.11564, 2022).", "The measured melting point is 2352 K, by differential thermal analysis, for the crystal whose published structure has space group Pm-3m (Guguschev et al., arXiv:1310.2117, 2013).", "The measured standard entropy is 21.83 J/(K·mol of atoms), from galvanic measurements, for the crystal whose published structure has space group Pm-3m (quoted by Guguschev et al., arXiv:1310.2117, 2013).", "The measured linear thermal expansion is 9.9 × 10⁻⁶/K, on heating from room temperature, by x-ray diffraction, on a single-crystal substrate, for the crystal whose published structure has space group Pm-3m (Sri Gyan et al., arXiv:2211.02033, 2022).", "The measured thermal conductivity of the lattice is 11 W/(m K), at 300 K, by a one-heater, two-thermometer technique, on a single crystal, for the crystal whose published structure has space group Pm-3m (Martelli et al., arXiv:1802.05868, 2018).", "The measured highest infrared-active phonon that isn't an LO mode is 546 cm⁻¹, at room temperature, by infrared reflectivity, on a bulk crystal, for the crystal whose published structure has space group Pm-3m (Xu et al., Nature Communications, 2024).", "The measured static permittivity is 316.3, at room temperature, by microwave cavity resonance, on a single crystal, for the crystal whose published structure has space group Pm-3m (Zhao et al., arXiv:2008.07088, 2020).", "The measured electronic permittivity is 5.1, for light of 0.9 eV, at 300 K, by ellipsometry, on a single crystal, for the crystal whose published structure has space group Pm-3m (Rössle et al., arXiv:1309.1245, 2013).", "The measured refractive index is 2.264, for light of 2,000 nm, by minimum deviation in a prism, on a single crystal, for the crystal whose published structure has space group Pm-3m (Bond, Journal of Applied Physics, 1965).", "The measured electron mobility is about 7 cm²/(V s), at 300 K, by the Hall effect, on La-doped films, for the crystal whose published structure has space group Pm-3m (Cain et al., Applied Physics Letters, 2013).", "The measured isotropic chemical shift of its O atoms is 465 ppm, relative to liquid water, by NMR, on a powder, for the crystal whose published structure has space group Pm-3m (quoted by Pechkis et al., arXiv:0908.1779, 2009).", "The measured isotropic chemical shift of its Sr atoms is 63.4 ppm, relative to aqueous SrCl₂, by strontium-87 NMR, for the crystal whose published structure has space group Pm-3m (Faucher, thesis, 2016).", "The measured isotropic chemical shift of its Ti atoms is −843 ppm, relative to liquid TiCl₄, by NMR, for the crystal whose published structure has space group Pm-3m (quoted by Li et al., arXiv:2307.15312, 2023).", "The measured heat of fusion is 25 ± 5 kJ per mole of atoms, at 2,352 K, by differential thermal analysis, on a single crystal, for the crystal whose published structure has space group Pm-3m (Guguschev et al., arXiv:1310.2117, 2013).", "The measured binding energy of the core level of its Sr atoms is 130.54 eV, for the 3d5/2 line, counted from the valence band's top, by x-ray photoemission, on a Nb-doped single crystal, for the crystal whose published structure has space group Pm-3m (Chambers et al., arXiv:1006.1378, 2010).", "The measured binding energy of the core level of its Ti atoms is 455.95 eV, for the 2p3/2 line, counted from the valence band's top, by x-ray photoemission, on a Nb-doped single crystal, for the crystal whose published structure has space group Pm-3m (Chambers et al., arXiv:1006.1378, 2010).", "The measured activation energy for migration of its O atoms is 0.6 eV, for the hopping of isolated oxygen vacancies, from anelastic relaxation spectra, for the crystal whose published structure has space group Pm-3m (quoted by Cordero et al., arXiv:2410.08767, 2024).", "A measured enthalpy of formation is usually for about 298 K, and from the elements in their standard states. It includes zero-point motion and the heat that the compound and its elements take up from 0 K, which a calculated formation energy leaves out.", "A measured gap includes the effects of vibrations and of spin–orbit coupling, which usually narrow it, and an optical one is lower again by the exciton's binding. Where the gap is indirect, a value that isn't said to be direct or indirect may be the lowest direct gap.", "Measured: band gap 3.2 eV (single crystal, 4.2 K, spectroscopic ellipsometry).", "Measured: band gap 3.26 eV (perovskite, single crystal, 3 K, optical absorption).", "Measured: band gap 3.22 eV (perovskite, single crystal, 8 K, photoluminescence).", "Measured on SrTiO3 (Pm-3m): density 5.13 g/cm³ (synthetic).", "Measured on SrTiO3 (Pm-3m): density 5.1 g/cm³ (synthetic, specific gravity).", "Measured on SrTiO3 (isometric, Pm-3m): density 5.13 g/cm³ (single crystal).", "Measured on SrTiO3 (perovskite, Pm-3m): formation enthalpy -397 kcal/mol (298 K).", "Measured on SrTiO3 (Pm-3m): formation enthalpy -1672.4 kJ/mol (298 K).", "Measured on SrTiO3 (perovskite, Pm-3m): formation enthalpy -397 kcal/mol, or -3.44 eV/atom (298 K).", "Measured: volume 11.84 Å³/atom (diffraction)."], "notes_on_the_results": {"notes": ["A learned potential took the relaxation's first steps, and DFT finished it. Its relaxation looked for no distortion of lower symmetry, except any that an order of spins or orbitals brings. A separate calculation of its harmonic phonons, in the same method, gave an imaginary mode. That may mean that the crystal would distort at 0 K. These values are for the structure as given.", "The crystal's relaxation began in space group Cmcm with 20 atoms in the primitive cell, and ended within 0.03 Å of the higher symmetry of space group I4/mcm.", "Through its 12 O, Sr shares faces with 6 Sr and 8 Ti, and corners with 12 Sr. Through its 6 O, Ti shares faces with 8 Sr, and corners with 6 Ti (Ti–O–Ti 172 to 180°).", "Another structure of this formula, a measured one (COD 7212245) in space group Pm-3m, is level with the crystal, and has nearly the same volume.", "The relaxed crystal is itself among the listed phases, one from the Materials Project, and the Materials Project or the COD lists a sample in its space group.", "No moments survive from a start with parallel spins.", "The band gap is direct, at Γ."]}, "run_times": {"relaxation_and_ground_state": ["The learned potential PET-MAD, first guess at the structure, which DFT may not use (20 atoms): 14 s on 4 vCPUs (AMD EPYC).", "r²SCAN single point, 2 runs (spin-polarised): 7 s (10 atoms, 75 k-points) and 10 s (20 atoms, 32 k-points) on 4 vCPUs (AMD EPYC).", "r²SCAN relaxation, 3 runs: from 6 s (10 atoms, 75 k-points, 3 steps) to 18 s (20 atoms, 32 k-points, 6 steps) on 4 vCPUs (AMD EPYC), summing to 34 s.", "r²SCAN relaxation (20 atoms, 150 k-points, 2 steps): 9 s on 16 vCPUs (AMD EPYC).", "r²SCAN single point with band energies, 3 runs (10 atoms, 75 k-points): from 3 s (bands at 7 k-points) to 9 s (bands at 61 k-points) on 4 vCPUs (AMD EPYC), summing to 17 s.", "Together these used 7.9 vCPU-minutes."]}}